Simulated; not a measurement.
{"formula": "MnPS3", "space_group": "C2/m", "property": "relaxed structure and ground state", "method": {"name": "PBE0", "program": "dft", "in_general": "The crystal is relaxed with density functional theory in a plane-wave PAW code, using PBE0, a hybrid functional with a quarter of exact exchange, with spin. DFT starts from a learned potential's guess (PET-MAD or PET-OMat) where that lies near the starting structure, and from the starting structure too where the guess goes far. A few collinear magnetic orders are tried wherever a moment survives, and the relaxation keeps the starting symmetry unless such an order lowers it. All this is at 0 K, for perfectly ordered crystals, without zero-point energy, spin–orbit coupling, a Hubbard U or long-range dispersion forces. Here r²SCAN relaxes each crystal first and searches its magnetic orders. PBE0 then relaxes it again on a coarser k-mesh, and its energy is corrected to the usual mesh by the change that r²SCAN shows between the two. In HSE06, where we tested it, that leaves an error of about 2 meV per atom in an insulator, and up to 20 in a metal. Where both functionals give a crystal no moments and a gap of over 0.15 eV, and r²SCAN shows that the coarser mesh displaces its structure, that is corrected in the same way."}, "values": {"volume_Å3_per_atom": 23.5, "density_g_per_cm3": 2.57, "formation_energy_eV_per_atom": -0.711, "band_gap_eV": 3.92, "least_direct_gap_eV": 3.94, "magnetic_order": "antiferromagnetic", "net_spin_moment_μB_per_formula_unit": 0.0, "largest_atomic_spin_moment_μB": 4.47}, "structure": {"cell": {"a": 6.085, "b": 10.54, "c": 7.601, "beta": 105.42}, "sites": [["Mn", "4g", 0, 0.1668, 0], ["P", "4i", 0.4502, 0, 0.8508], ["S", "4i", 0.2524, 0, 0.2216], ["S", "8j", 0.2344, 0.3394, 0.2217]], "relaxed_in": "PBE0", "starting_structure": "a calculated one from the Materials Project", "before_relaxation": {"space_group": "C2/m", "cell": {"a": 6.076, "b": 10.515, "c": 7.053, "beta": 106.48}, "sites": [["Mn", "4g", 0, 0.1668, 0], ["P", "4i", 0.4462, 0, 0.8378], ["S", "4i", 0.2564, 0, 0.2391], ["S", "8j", 0.2405, 0.3387, 0.2391]]}}, "notes_on_the_results": {"notes": ["Relaxed MnPS₃: space group C2/m, 10 atoms in the primitive cell, 23.50 Å³ per atom, 2.57 g/cm³", "Neighbours: Mn has 6 S at 2.63 Å [MnS₆ octahedron, angles 86 to 96°]. P has 3 S at 2.03 Å and 1 P at 2.19 Å. S1 has 1 P at 2.03 Å and 2 Mn at 2.63 Å. S2 has 1 P at 2.03 Å and 2 Mn at 2.63 Å. The shortest Mn–Mn distance is 3.51 Å.", "The strongest bonds, judged by their lengths, form layers, and the shortest contact between those is S–S at 4.49 Å.", "Formation energy: −0.711 eV per atom, from antiferromagnetic δ-Mn (space group Im-3m, not its usual form), black P (space group Cmce; measured enthalpies usually start from red P or else from white P, which lies higher) and orthorhombic S₈ (space group Fddd).", "Magnetism: antiferromagnetic, with no net moment. Spins are opposed in all of the Mn–Mn pairs at 3.51 Å. The spins form alternating (010) layers, 1.8 to 3.5 Å apart. The moments within atomic spheres, whose radii are about 0.4 of each atom's shortest bond and so grow with it, are Mn ±4.47 μB. r²SCAN searched the magnetic orders from 12 collinear starts, and its best with opposed spins was then relaxed in PBE0, as were parallel spins. In PBE0 it lies 37 meV per Mn below them. In r²SCAN itself, the best order with opposed spins lies 54 meV per Mn below parallel spins.", "r²SCAN had relaxed the crystal to 21.49 Å³ per atom.", "Band gap (PBE0): 3.92 eV, indirect, from a point near k = (0.33, 1, −0.27) to a point near k = (0.66, 0, −0.29). The least direct gap is 3.94 eV, at a point near k = (0.33, 1, −0.27). On this structure r²SCAN's gap is 2.15 eV, and its least direct gap is 2.17 eV. Here k is in the reciprocal axes of the conventional cell."]}, "run_times": {"this_calculation": ["r²SCAN single point, 5 runs (10 atoms, spin-polarised): from 9 s (45 k-points) to 20 s (3×3×3 k-mesh) on 4 vCPUs, summing to 66 s.", "r²SCAN single point, 13 runs (spin-polarised): from 5 s (20 atoms, 32 k-points, light settings) to 17 s (10 atoms, 180 k-points) on 16 vCPUs, summing to 93 s.", "r²SCAN relaxation, 4 runs (10 atoms, spin-polarised): from 10 s (180 k-points, 2 steps) to 66 s (80 k-points, 9 steps) on 16 vCPUs, summing to 1.8 min.", "PBE0 single point, 2 runs (10 atoms, 3×3×3 k-mesh, spin-polarised): 12 to 22 s each on 16 vCPUs (AMD EPYC).", "PBEsol+U single point, 2 runs (10 atoms, 18 k-points, spin-polarised): 9 to 10 s each on 4 vCPUs (Intel Xeon).", "PBE0 single point, 2 runs (10 atoms, 3×3×3 k-mesh, spin-polarised): 43 to 46 s each on 16 vCPUs (AMD EPYC).", "PBE0 relaxation, 4 runs (10 atoms, 3×3×3 k-mesh, spin-polarised): from 15 s (2 steps) to 3.7 min (9 steps) on 16 vCPUs, summing to 6.3 min.", "r²SCAN single point with band energies, 3 runs (10 atoms, 180 k-points, spin-polarised): from 15 s (bands at 30 k-points) to 20 s (bands at 110 k-points) on 16 vCPUs (AMD EPYC), summing to 51 s.", "PBE0 single point with band energies (10 atoms, 30 k-points, bands at 4 k-points, spin-polarised): 41 s on 16 vCPUs (AMD EPYC).", "Together these used 3.6 vCPU-hours."]}}